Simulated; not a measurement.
{"formula": "CeB2O4Cl", "space_group": "P-1", "property": "infrared spectrum", "method": {"name": "r²SCAN+U (U = 1 eV on Ce), from the harmonic vibrations at Γ and the Born charges, with those charges from Berry phases, and with the electronic permittivity in HSE06", "program": "dft", "known_error": "In our tests of r²SCAN on 200 measured infrared and Raman lines of 41 crystals, half of the frequencies were within 1.6% and nine in ten within 7%, soft ones worst, but no intensity was compared with a measurement; none of those tests was on a magnet."}, "notes": ["In our tests HSE06's electronic permittivity was 5% below the measured one in MnO, and 7 to 25% below PBEsol+U's in four oxides.", "By symmetry, the optical modes are 24Ag, seen in Raman spectra alone; and 21Au, seen in infrared spectra alone.", "Only a few kinds of bond are examined in naming a mode's motion, so it may also stretch others.", "The lines are at their harmonic, transverse frequencies. Stability away from Γ wasn't calculated. Intensities are areas, averaged over directions and for a mole of the formula as it's written. A relative one has the largest as 100, and is null where symmetry forbids the line. Only the main shares of the kinetic energy are given.", "The remaining notes are on the crystal's structure and ground state.", "In our tests on UO₂, CeO₂ and CeF₃, the gap in r²SCAN+U was about 1 to 3 eV too narrow (against the measured gaps in Chen and Kaltsoyannis, J. Phys. Chem. C 126, 11426, 2022; Lukens et al., Chemical Science, 2023; and Itoh et al., Journal of Luminescence, 2009).", "r²SCAN+U can choose the wrong magnetic order, or give one to a crystal that really has none."], "caution": "Some of these results are doubtful; see the notes after them.", "values": {"infrared_active_lines": 21, "strongest_line_cm-1": 1385, "its_intensity_km_per_mol": 2251, "total_intensity_km_per_mol": 7347, "highest_polar_longitudinal_frequency_cm-1": 1570, "lines": [{"frequency_cm-1": 67, "symmetry": "Ag", "relative_intensity": null, "raman_active": true, "kinetic_energy": "Ce 77%, O 16%"}, {"frequency_cm-1": 81, "symmetry": "Ag", "relative_intensity": null, "raman_active": true, "kinetic_energy": "Ce 79%"}, {"frequency_cm-1": 82, "symmetry": "Au", "relative_intensity": 2, "raman_active": false, "kinetic_energy": "Cl 80%"}, {"frequency_cm-1": 119, "symmetry": "Ag", "relative_intensity": null, "raman_active": true, "kinetic_energy": "Ce 45%, O 39%"}, {"frequency_cm-1": 125, "symmetry": "Ag", "relative_intensity": null, "raman_active": true, "kinetic_energy": "Cl 94%"}, {"frequency_cm-1": 130, "symmetry": "Au", "relative_intensity": 6, "raman_active": false, "kinetic_energy": "Cl 37%, Ce 29%, O 26%"}, {"frequency_cm-1": 133, "symmetry": "Au", "relative_intensity": 3, "raman_active": false, "kinetic_energy": "Cl 36%, O 35%, Ce 17%"}, {"frequency_cm-1": 139, "symmetry": "Au", "relative_intensity": 10, "raman_active": false, "kinetic_energy": "O 37%, Ce 35%, Cl 19%"}, {"frequency_cm-1": 156, "symmetry": "Ag", "relative_intensity": null, "raman_active": true, "kinetic_energy": "O 45%, Ce 32%"}, {"frequency_cm-1": 161, "symmetry": "Ag", "relative_intensity": null, "raman_active": true, "kinetic_energy": "O 51%, Cl 25%, B 15%"}, {"frequency_cm-1": 173, "symmetry": "Ag", "relative_intensity": null, "raman_active": true, "kinetic_energy": "Cl 52%, O 34%"}, {"frequency_cm-1": 182, "symmetry": "Au", "relative_intensity": 0, "raman_active": false, "kinetic_energy": "O 92%"}, {"frequency_cm-1": 191, "symmetry": "Au", "relative_intensity": 6, "raman_active": false, "kinetic_energy": "O 46%, Cl 45%"}, {"frequency_cm-1": 193, "symmetry": "Ag", "relative_intensity": null, "raman_active": true, "kinetic_energy": "O 39%, Cl 36%"}, {"frequency_cm-1": 204, "symmetry": "Ag", "relative_intensity": null, "raman_active": true, "kinetic_energy": "O 50%, Ce 22%, Cl 16%"}, {"frequency_cm-1": 208, "symmetry": "Au", "relative_intensity": 11, "raman_active": false, "kinetic_energy": "O 41%, Ce 36%"}, {"frequency_cm-1": 217, "symmetry": "Ag", "relative_intensity": null, "raman_active": true, "kinetic_energy": "O 52%, Cl 35%"}, {"frequency_cm-1": 228, "symmetry": "Ag", "relative_intensity": null, "raman_active": true, "kinetic_energy": "O 89%"}, {"frequency_cm-1": 230, "symmetry": "Au", "relative_intensity": 1, "raman_active": false, "kinetic_energy": "O 76%"}, {"frequency_cm-1": 298, "symmetry": "Ag", "relative_intensity": null, "raman_active": true, "kinetic_energy": "O 81%"}, {"frequency_cm-1": 332, "symmetry": "Au", "relative_intensity": 3, "raman_active": false, "kinetic_energy": "O 89%"}, {"frequency_cm-1": 345, "symmetry": "Au", "relative_intensity": 3, "raman_active": false, "kinetic_energy": "O 78%"}, {"frequency_cm-1": 354, "symmetry": "Ag", "relative_intensity": null, "raman_active": true, "kinetic_energy": "O 92%"}, {"frequency_cm-1": 391, "symmetry": "Ag", "relative_intensity": null, "raman_active": true, "kinetic_energy": "O 95%"}, {"frequency_cm-1": 395, "symmetry": "Au", "relative_intensity": 2, "raman_active": false, "kinetic_energy": "O 95%"}, {"frequency_cm-1": 618, "symmetry": "Ag", "relative_intensity": null, "raman_active": true, "kinetic_energy": "B 84%, O 16%"}, {"frequency_cm-1": 627, "symmetry": "Au", "relative_intensity": 9, "raman_active": false, "kinetic_energy": "B 73%, O 27%"}, {"frequency_cm-1": 651, "symmetry": "Au", "relative_intensity": 10, "raman_active": false, "kinetic_energy": "O 69%, B 31%"}, {"frequency_cm-1": 657, "symmetry": "Au", "relative_intensity": 12, "raman_active": false, "kinetic_energy": "B 73%, O 27%"}, {"frequency_cm-1": 660, "symmetry": "Ag", "relative_intensity": null, "raman_active": true, "kinetic_energy": "O 70%, B 29%"}, {"frequency_cm-1": 696, "symmetry": "Ag", "relative_intensity": null, "raman_active": true, "kinetic_energy": "O 61%, B 38%"}, {"frequency_cm-1": 720, "symmetry": "Au", "relative_intensity": 4, "raman_active": false, "kinetic_energy": "O 82%, B 18%"}, {"frequency_cm-1": 723, "symmetry": "Ag", "relative_intensity": null, "raman_active": true, "kinetic_energy": "O 71%, B 29%"}, {"frequency_cm-1": 740, "symmetry": "Au", "relative_intensity": 4, "raman_active": false, "kinetic_energy": "O 86%"}, {"frequency_cm-1": 750, "symmetry": "Ag", "relative_intensity": null, "raman_active": true, "kinetic_energy": "O 67%, B 32%"}, {"frequency_cm-1": 1092, "symmetry": "Ag", "relative_intensity": null, "raman_active": true, "kinetic_energy": "O 98%", "motion": "stretches B–O"}, {"frequency_cm-1": 1092, "symmetry": "Au", "relative_intensity": 3, "raman_active": false, "kinetic_energy": "O 97%", "motion": "stretches B–O"}, {"frequency_cm-1": 1202, "symmetry": "Au", "relative_intensity": 86, "raman_active": false, "kinetic_energy": "B 54%, O 46%", "motion": "stretches B–O"}, {"frequency_cm-1": 1203, "symmetry": "Ag", "relative_intensity": null, "raman_active": true, "kinetic_energy": "B 55%, O 45%", "motion": "stretches B–O"}, {"frequency_cm-1": 1225, "symmetry": "Au", "relative_intensity": 6, "raman_active": false, "kinetic_energy": "B 88%", "motion": "stretches B–O"}, {"frequency_cm-1": 1230, "symmetry": "Ag", "relative_intensity": null, "raman_active": true, "kinetic_energy": "B 86%", "motion": "stretches B–O"}, {"frequency_cm-1": 1379, "symmetry": "Ag", "relative_intensity": null, "raman_active": true, "kinetic_energy": "B 71%, O 29%", "motion": "stretches B–O"}, {"frequency_cm-1": 1385, "symmetry": "Au", "relative_intensity": 100, "raman_active": false, "kinetic_energy": "B 71%, O 29%", "motion": "stretches B–O"}, {"frequency_cm-1": 1450, "symmetry": "Au", "relative_intensity": 45, "raman_active": false, "kinetic_energy": "B 72%, O 28%", "motion": "stretches B–O"}, {"frequency_cm-1": 1460, "symmetry": "Ag", "relative_intensity": null, "raman_active": true, "kinetic_energy": "B 71%, O 29%", "motion": "stretches B–O"}]}, "structure": {"cell": {"a": 4.221, "b": 6.601, "c": 8.135, "alpha": 82.23, "beta": 89.12, "gamma": 72.21}, "sites": [["Ce", "2i", 0.2067, 0.0366, 0.2205], ["B", "2i", 0.1691, 0.348, 0.8529], ["B", "2i", 0.4336, 0.4396, 0.1932], ["O", "2i", 0.0956, 0.466, 0.1766], ["O", "2i", 0.1621, 0.1528, 0.9211], ["O", "2i", 0.3689, 0.7615, 0.792], ["O", "2i", 0.4815, 0.3722, 0.8185], ["Cl", "2i", 0.1471, 0.2013, 0.5436]], "relaxed_in": "r²SCAN+U (U = 1 eV on Ce)", "starting_structure": "a measured one from the Crystallography Open Database"}, "ground_state": {"method": "r²SCAN+U", "program": "dft", "energy_above_hull_meV_per_atom": 0, "magnetic_order": "ferromagnetic", "kind_of_order_is_decided_in_this_method": false}, "notes_on_the_results": {"notes": ["The second strongest line, at 1202 cm⁻¹, is 86% as strong as the strongest, so a small error could make them change places.", "The Born charges, as means over directions and each element's atoms, are 4.17 for Ce, 2.42 for B, −1.93 for O and −1.27 for Cl. A line's dipole needn't follow from the mean Born charges, since their principal values run from 0.92 to 3.36 for B, from −3.07 to −0.76 for O and from −1.78 to −0.83 for Cl.", "The remaining notes are on the crystal's structure and ground state.", "The magnetic order is undecided, since the lowest states are too close to rank with confidence.", "The gap depends on the order: in r²SCAN+U and on the same k-points, another state, with opposed spins and no net moment, has a gap that is 0.06 eV wider."]}, "run_times": {"this_property": ["r²SCAN+U finite-difference Γ-point phonons with their ground state (16 atoms, 80 k-points, spin-polarised): 24 min on 16 vCPUs (AMD EPYC).", "r²SCAN+U single point with Berry-phase polarisation, 49 runs (16 atoms, 140 k-points, spin-polarised): 86 s to 6.5 min each on 16 vCPUs, summing to 2.2 h.", "HSE06 single point (16 atoms, 24 k-points, spin-polarised): 5.9 min on 16 vCPUs (AMD EPYC).", "HSE06 DFPT permittivity and Born charges with their ground state (16 atoms, 24 k-points, spin-polarised): 19 min on 32 vCPUs (Intel Xeon).", "Together these used 53 vCPU-hours."]}}